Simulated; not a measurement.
{"formula": "AgCrO2", "space_group": "R-3m", "property": "phonon spectrum", "method": {"name": "harmonic phonons by finite displacements in r²SCAN+U", "program": "The DFT code for the forces and phonopy 4.13 for the interpolation, with our own scripts for the force constants and sums", "known_error": "In our tests of r²SCAN on magnetic insulators, mostly with a U, the highest optical frequency at Γ, without any longitudinal shift, was typically 1% from the measured one and at worst 35% (17 crystals), and the entropy, which lacks the spins' part, up to 22% too low (4)."}, "notes": ["The force constants are from frozen waves at 8 distinct wavevectors, on a superlattice that is at least 11 Å across.", "The LO–TO splitting is from Born charges and ε∞ found by perturbation theory with PBEsol+U, on the crystal as relaxed in PBEsol+U, with a U of 2.8 eV on Cr, so the longitudinal modes and the highest frequency are less sure than the rest.", "The optical frequencies at Γ are without the shift of the longitudinal modes.", "The sums over the modes are given whether or not the crystal survives to each temperature, and leave out anharmonicity, thermal expansion and the spins' part.", "An instability between the calculated wavevectors could be missed, as could a weak one to a uniform strain.", "The Debye temperature is that of a Debye spectrum with the same mean frequency, and can lie far from the usual one, which rests on the sound waves.", "The dispersion's lines are in the reciprocal axes of the conventional cell, and run from Γ up to the wave that doubles the primitive cell. A point with * is interpolated, which is least sure for the lowest branches, and can make a real mode imaginary. At ζ = 0 the longitudinal modes have their shift for that direction.", "Wavevectors q are in the reciprocal axes of the conventional cell.", "The remaining notes are on the crystal's structure and ground state.", "In our tests on oxides, the gap in r²SCAN with a U missed measured ones by 0.5 eV on average, and was about as often too wide as too narrow.", "r²SCAN+U can choose the wrong magnetic order, or give one to a crystal that really has none."], "structure": {"cell": {"a": 2.996, "c": 18.548}, "sites": [["Ag", "3a", 0, 0, 0], ["Cr", "3b", 0, 0, 0.5], ["O", "6c", 0, 0, 0.1131]], "relaxed_in": "r²SCAN+U (U = 1 eV on Cr)", "starting_structure": "a measured one from the Crystallography Open Database"}, "values": {"has_imaginary_modes": false, "highest_frequency_cm-1": 679, "optical_frequencies_at_gamma_cm-1": [91, 91, 307, 457, 457, 489, 489, 618, 640], "highest_longitudinal_frequency_at_gamma_cm-1": 679, "frequencies_at_zone_boundary_cm-1": {"q = (0, 0, 3/2)": [39, 39, 62, 62, 183, 226, 466, 466, 481, 481, 659, 676], "q = (0, 1/2, 1)": [84, 120, 153, 260, 264, 423, 434, 480, 481, 492, 579, 605], "q = (1/2, 0, 1/2)": [84, 124, 161, 248, 258, 413, 446, 471, 486, 516, 565, 603]}, "dispersion_cm-1": {"(ζ, 0, 0)": {"ζ = 0": [0, 0, 0, 91, 93, 307, 457, 457, 489, 588, 618, 640], "ζ = 3/8*": [80, 116, 129, 234, 268, 374, 453, 459, 471, 541, 583, 608], "ζ = 3/4": [73, 95, 142, 170, 240, 280, 459, 467, 470, 552, 588, 648], "ζ = 9/8*": [59, 71, 104, 124, 158, 255, 463, 464, 481, 533, 624, 664], "ζ = 3/2": [84, 120, 153, 260, 264, 423, 434, 480, 481, 492, 579, 605]}, "(ζ, ζ, 0)": {"ζ = 0": [0, 0, 0, 91, 93, 307, 457, 457, 489, 588, 618, 640], "ζ = 1/6*": [75, 92, 103, 211, 277, 302, 449, 469, 478, 564, 589, 615], "ζ = 1/4": [93, 115, 142, 255, 300, 387, 431, 480, 482, 538, 579, 580], "ζ = 1/3*": [107, 109, 160, 246, 376, 376, 417, 482, 488, 537, 551, 582], "ζ = 1/2": [84, 120, 153, 260, 264, 423, 434, 480, 481, 492, 579, 605]}, "(0, 0, ζ)": {"ζ = 0": [0, 0, 0, 91, 91, 310, 457, 457, 489, 489, 640, 679], "ζ = 3/8*": [11, 11, 54, 88, 88, 302, 458, 458, 488, 488, 642, 679], "ζ = 3/4*": [21, 21, 80, 80, 106, 281, 461, 461, 486, 486, 649, 678], "ζ = 9/8*": [32, 32, 68, 68, 154, 251, 464, 464, 483, 483, 656, 677], "ζ = 3/2": [39, 39, 62, 62, 183, 226, 466, 466, 481, 481, 659, 676]}}, "density_of_states": {"bin_width_cm-1": 40, "percent_of_modes": [0, 5, 14, 7, 3, 3, 9, 3, 2, 3, 3, 18, 6, 7, 9, 6, 2]}, "mean_frequency_cm-1": 356, "mean_frequency_by_element_cm-1": {"Ag": 125, "Cr": 325, "O": 487}, "debye_temperature_of_the_mean_frequency_K": 683, "widest_gap_cm-1": 0, "zero_point_energy_meV_per_atom": 66.2, "vibrational_free_energy_meV_per_atom": {"50 K": 66, "100 K": 64, "200 K": 54, "298 K": 38, "600 K": -50, "1000 K": -222}, "vibrational_entropy_J_per_K_mol_atoms": {"50 K": 1.7, "100 K": 5.4, "200 K": 13.1, "298 K": 19.9, "600 K": 34.9, "1000 K": 47.0}, "isochoric_heat_capacity_J_per_K_mol_atoms": {"50 K": 3.5, "100 K": 7.7, "200 K": 14.8, "298 K": 19.0, "600 K": 23.1, "1000 K": 24.3}, "isochoric_specific_heat_at_298_K_J_per_g_K": 0.396, "mean_on_site_force_constant_N_per_m": {"Ag": 138, "Cr": 375, "O": 237}, "rms_displacement_along_one_axis_at_298_K_Å": {"Ag": 0.088, "Cr": 0.061, "O": 0.071}, "rms_displacement_along_one_axis_at_0_K_Å": {"Ag": 0.039, "Cr": 0.035, "O": 0.05}, "rms_displacement_by_axis_at_298_K_Å": {"Ag": {"c": 0.068, "perpendicular to c": 0.096}, "Cr": {"c": 0.068, "perpendicular to c": 0.057}, "O": {"c": 0.072, "perpendicular to c": 0.071}}}, "ground_state": {"method": "r²SCAN+U", "program": "dft", "energy_above_hull_meV_per_atom": 0, "magnetic_order": "antiferromagnetic"}, "notes_on_the_results": {"notes": ["The zone's boundary is listed only where a wave doubles the cell. The softest mode there has 63% of its kinetic energy on Cr and 37% on O, and moves the atoms mostly perpendicular to c.", "The spectrum has no gap wider than 6 cm⁻¹.", "The forces are those of its calculated antiferromagnetic order at 0 K."]}, "run_times": {"this_property": ["r²SCAN+U single point (8 atoms, 256 k-points, spin-polarised): 17 s on 4 vCPUs (AMD EPYC).", "r²SCAN+U single point, 33 runs (spin-polarised): from 13 s (8 atoms, 256 k-points) to 1.8 min (32 atoms, 64 k-points) on 16 vCPUs, summing to 24 min.", "PBEsol+U single point, 2 runs (8 atoms, spin-polarised): 8 s (400 k-points) and 9 s (121 k-points) on 4 vCPUs (AMD EPYC).", "PBEsol+U relaxation (8 atoms, 121 k-points, spin-polarised, 5 steps): 14 s on 4 vCPUs (AMD EPYC).", "PBEsol+U single point with band energies, 3 runs (8 atoms, 400 k-points, spin-polarised): from 8 s (bands at 15 k-points) to 16 s (bands at 90 k-points) on 4 vCPUs (AMD EPYC), summing to 37 s.", "PBEsol+U DFPT permittivity and Born charges with their ground state (8 atoms, 196 k-points, 448-point k-mesh for the field's response in a reduced basis, 1,600-point k-mesh for the sum of the electric susceptibility, spin-polarised): 3.6 min on 16 vCPUs (AMD EPYC).", "phonopy, phonon spectrum and thermal properties from given force constants (4 atoms): 3 s on 4 vCPUs (AMD EPYC).", "phonopy, phonon density of states from given force constants (4 atoms): 3 s on 4 vCPUs (AMD EPYC).", "phonopy, phonon dispersion from given force constants (4 atoms): 2 s on 4 vCPUs (AMD EPYC).", "Together these used 7.5 vCPU-hours."]}}